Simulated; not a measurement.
{"formula": "HfTiSbAs", "space_group": "P-3m1", "property": "Bader charges", "method": {"name": "r²SCAN, with Bader's analysis of the density", "program": "our DFT code", "known_error": "In our tests on over 100 crystals, our DFT code's and VASP's mean charges of an element differed by 0.01 e in the median, and by about 0.3 e at most, in perchlorates, where our DFT code's match a calculation with all the electrons."}, "notes": ["Sites are numbered by element in the order of the structure's list, and are given only where an element's atoms differ by 0.05 e or more.", "A Bader charge is not an oxidation state: in a salt it's usually smaller, and in an alloy it also counts how the atoms share the space.", "Our own script averages the atoms' charges, and gives any maximum of the density on a bond between two like atoms of a non-metal or metalloid to those atoms.", "Electrons between the atoms, as in an electride, count as an atom's unless the density has a maximum there.", "The values leave out spin–orbit coupling."], "structure": {"cell": {"a": 3.828, "c": 12.868}, "sites": [["Hf", "2d", "1/3", "2/3", 0.1137], ["Ti", "2d", "1/3", "2/3", 0.3994], ["Sb", "2d", "1/3", "2/3", 0.7383], ["As", "1a", 0, 0, 0], ["As", "1b", 0, 0, 0.5]], "relaxed_in": "r²SCAN", "starting_structure": "a calculated one from the Open Quantum Materials Database"}, "values": {"mean_charges_e": {"Hf": 1.58, "Ti": 1.38, "Sb": -1.24, "As": -1.72}, "charges_of_unlike_sites_e": {"As1": -1.81, "As2": -1.64}, "mean_basin_volumes_Å3": {"Hf": 14.8, "Ti": 11.1, "Sb": 30.6, "As": 25.1}}, "ground_state": {"method": "r²SCAN", "program": "our DFT code", "energy_above_hull_meV_per_atom": 4, "magnetic_order": "none"}, "run_times": {"this_property": ["Our DFT code, r²SCAN single point with Bader charges (8 atoms, 676 k-points): 46 s on 4 vCPUs (Intel Xeon)."]}}